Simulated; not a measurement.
{"formula": "FeRh5Pd2", "space_group": "I4/mmm", "property": "plasma frequency and Fermi velocity", "method": {"name": "r²SCAN", "program": "The DFT code and BoltzTraP2 26.3.1", "known_error": "In our tests on 28 metals, its plasma frequencies missed the measured ones by 13% in the median and were mostly too high, most of all in the magnets Fe and FeSn, at 1.7 and 2.6 times the measured."}, "notes": ["BoltzTraP2 interpolated the bands from 1066 irreducible k-points. The sums over the Fermi surface are at 300 K, without spin–orbit coupling. The plasma frequency is Drude's, unscreened. All electrons are taken to have one mean free path λ, which isn't calculated. Correlations that make electrons heavier are left out.", "These are the figures of the magnetic order that is given, and can change much with that order.", "The remaining notes are on the crystal's structure and ground state.", "r²SCAN puts the magnetic metals Cr, Fe and Co too low in energy beside many of their compounds, so one that has been made can seem unstable, most of all where that element is among its competing phases.", "r²SCAN can give a metal moments that are too large, or that the real one lacks, and can choose the wrong order."], "structure": {"cell": {"a": 3.808, "c": 15.355}, "sites": [["Fe", "2a", 0, 0, 0], ["Rh", "2b", 0, 0, 0.5], ["Rh", "8g", 0, 0.5, 0.1199], ["Pd", "4e", 0, 0, 0.2517]], "relaxed_in": "r²SCAN", "starting_structure": "a calculated one from the Alexandria database"}, "values": {"plasma_frequency_eV": 5.17, "rms_fermi_velocity_1e5_m_per_s": 3.7, "resistivity_times_mean_free_path_1e-16_ohm_m2": 7.68, "lowest_plasma_frequency_eV": 4.16, "highest_plasma_frequency_eV": 5.6, "resistivity_times_mean_free_path_along_best_axis_1e-16_ohm_m2": 6.71, "resistivity_times_mean_free_path_along_worst_axis_1e-16_ohm_m2": 10.8, "spin_polarisation_of_current_percent": -2}, "ground_state": {"method": "r²SCAN", "program": "dft", "energy_above_hull_meV_per_atom": 61, "magnetic_order": "ferromagnetic"}, "notes_on_the_results": {"notes": ["The plasma frequency is 5.60 eV in the ab plane and 4.16 along c, with a root mean square of 5.17.", "The resistivity times λ is 6.71 × 10⁻¹⁶ Ω m² in the ab plane and 10.8 along c, with a harmonic mean of 7.68.", "The mean plasma frequency is 3.61 eV for the majority spin and 3.69 eV for the minority spin, which add in squares. In these sums the two spins have 0.47 and 0.57 states per eV and atom, with root-mean-square velocities of 3.85 and 3.57 × 10⁵ m/s. With one relaxation time, the current's spin polarisation is 2%, in favour of the minority spin."]}, "run_times": {"this_property": ["r²SCAN single point with band energies, 9 runs (8 atoms, 1,600 k-points, spin-polarised): from 17 s (bands at 355 k-points) to 95 s (bands at 320 k-points) on 16 vCPUs, summing to 5.0 min.", "BoltzTraP2, band interpolation and Boltzmann transport, 4 runs (8 atoms): from 11 s (22 bands, 72 irreducible k-points) to 29 s (24 bands, 1,066 irreducible k-points) on 4 vCPUs (AMD EPYC), summing to 74 s.", "Together these used 85 vCPU-minutes."]}}